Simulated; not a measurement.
{"series": "F on the dangling bonds in a stack of SiO₂ on Si(001) (model 2)", "what_changes": "the site", "about": "These values are gathered from the members' own records, and the series may have further members that aren't given here. A pair of members is compared in the methods that have both. The methods disagree on it if two put it in opposite orders, each by more than any stated margin, and it's otherwise too close to tell if one is within that margin. Signs are counted likewise. A percentage is null where the mean size is within the margin. Agreement between methods doesn't show that they're right.", "quantities": [{"quantity": "the binding energy against the free atoms or radicals, in eV, with the Fermi level at mid-gap in Si", "methods_and_checks": ["Plane-wave PAW DFT, with waves that fade out about a cutoff of 510 eV and end at 561, the one k-point (¼, ¼, ¼) and 0.01 eV of Gaussian smearing. The meta-GGA r²SCAN and the screened hybrid HSE06 each relaxed all the atoms, at a fixed lattice. The learned potential PET-MAD proposed the forms. Each defect is in its lowest held charge, and a group such as OH is whole unless a note says otherwise. A layer's band edges are calculated apart, in the same functional on a k-mesh, and lined up by the potential at its inner atoms. They are the bulk material's, and lack a thin layer's confinement, though a monolayer's are those of the lone sheet. A crystal's have r²SCAN's shift from spin–orbit coupling, which nothing else has, and a glass's lie in the tails of its bands. Against 10 measured activation energies of H₂'s reaction with dangling bonds and of the H's loss, with zero-point terms, HSE06 was 0.35 eV off on average (16% of their size). That missed our marks, but beat predicting no change between like cases. The others' mean misses were: HISS 0.36 eV (17%), r²SCAN 0.39 eV (18%). At the Si and Ge of a channel, its barriers counted from H₂ in the gas were on average 0.33 eV too low (21%), and its energies to free an H atom 0.48 eV too high (18%). Some of the measured barriers count from H₂ dissolved in the oxide, which could move that first error by 0.1 eV (6%) either way. Those are all in Si, SiGe, SiC or SiO₂, and no other material's, passivant's or step's energy was checked. r²SCAN's anharmonic X–H stretches were on average 2.6% from 12 measured ones, some of them on free surfaces. That failed our check, as it did no better between like cases than predicting no change. Against 10 measured levels of dangling bonds at Si and SiC under SiO₂, HSE06 was 0.58 eV off on average (28% of the gap). That failed our check, as it did no better between like cases than predicting no change. On Si its +1/0 levels were on average 0.31 eV too low (28%), and its 0/−1 levels 0.13 eV too high (12%). On SiC those of a C adatom over a second-layer C, which may not be the measured centre, were 2.01 eV too high (62%). Against 46 measured levels of main-group defects in bulk crystals, placed in the middle of such stacks' channels, HSE06 gave a value for 43, and was 0.13 eV off on average (7% of the gap). That missed our marks, but beat predicting no change between like cases. Against 24 measured levels of transition metals placed likewise, HSE06 was 0.18 eV off on average (13% of the gap). That passed our check. Against 9 measured levels in insulators, which are less surely assigned, HSE06 gave a value for 7, and was 0.54 eV off on average (8% of the insulator's calculated gap), mostly too low. That missed our marks, but beat predicting no change between like cases. Against 36 measured valence offsets at insulators, HSE06 was 0.73 eV off on average (36% of their size), mostly too low. That missed our marks, but beat predicting no change between like cases. HSE06's isotropic hyperfine couplings were a median of 22% from 9 measured ones. That missed our marks, but beat predicting no change between like cases. For SiO₂ on Si(001) (model 2), the HSE06 barrier for holes from Si into amorphous SiO₂, as a mean over its interfaces, is 0.73 eV (16%) under the median of 4 laboratories' measurements. For SiO₂ on Si(001) (model 2), the HSE06 barrier for electrons from the valence edge of Si into amorphous SiO₂, as a mean over its interfaces, is 0.51 eV (12%) under the median of 2 laboratories' measurements. "], "members": [{"member": "a dangling bond on O, backed by one Si, at H143, 3.8 Å into the amorphous SiO₂ from interface 2, Si(001) under SiO₂", "note": "At mid-gap HSE06 has the charge −1 when bare, and −1 with the passivant. The stack was built round an H atom at this site, so a larger passivant may have less room than one that was there as the insulator grew. In HSE06's charge −1 the passivant has left the defect's own atoms, and bonds to Si135. In HSE06's charge −2 the passivant has left the defect's own atoms, and bonds to Si135. Bare: In charge −1 the atoms ended in different forms in HSE06 and r²SCAN, so part of their difference is one of structure. With the passivant: In HSE06's charge −1 and −2 every held start rebonded, so that the defect left the site at which it was made, or spread into the glass. A level to a charge that stayed includes that rearrangement, which needn't be undone when the carrier returns. With the passivant: In r²SCAN charge 0 lies 2.79 eV lower, by its relaxation alone, once the defect has moved to a site nearby, which isn't counted here.", "HSE06": 2.69, "HISS": 2.71, "r²SCAN": 3.03}, {"member": "a dangling bond on Si, backed by three O, at H141, 2.6 Å into the amorphous SiO₂ from interface 1, Si(001) under SiO₂", "note": "The stack was built round an H atom at this site, so a larger passivant may have less room than one that was there as the insulator grew.", "HSE06": 6.97, "HISS": 7.13, "r²SCAN": 7.11}, {"member": "a dangling bond on Si, backed by three Si (a centre of the Pb family), at H132, 1.1 Å into the Si from interface 1, Si(001) under SiO₂", "note": "The stack was built round an H atom at this site, so a larger passivant may have less room than one that was there as the insulator grew.", "HSE06": 5.45, "HISS": 5.56, "r²SCAN": 5.59}, {"member": "a dangling bond on Si, backed by three Si (a centre of the Pb family), at H136, 1.3 Å into the Si from interface 2, Si(001) under SiO₂", "note": "The stack was built round an H atom at this site, so a larger passivant may have less room than one that was there as the insulator grew.", "HSE06": 5.38, "HISS": 5.49, "r²SCAN": 5.55}, {"member": "a dangling bond on Si, backed by three Si (a model of the Pb1 centre), at H139, 1.1 Å into the Si from interface 2, Si(001) under SiO₂", "note": "The stack was built round an H atom at this site, so a larger passivant may have less room than one that was there as the insulator grew.", "HSE06": 5.39, "HISS": 5.51, "r²SCAN": 5.57}, {"member": "a dangling bond on Si, backed by two O and one Si, at H134, 0.9 Å into the amorphous SiO₂ from interface 1, Si(001) under SiO₂", "note": "At mid-gap HSE06 has the charge +1 when bare, and 0 with the passivant. The stack was built round an H atom at this site, so a larger passivant may have less room than one that was there as the insulator grew. Bare: In HSE06's charge +1 every held start rebonded, so that the defect left the site at which it was made, or spread into the glass. A level to a charge that stayed includes that rearrangement, which needn't be undone when the carrier returns. Bare: In r²SCAN charge 0 lies 1.61 eV lower, by its relaxation alone, once the defect has moved to a site nearby, which isn't counted here. Bare: In r²SCAN charge −1 lies 1.92 eV lower, by its relaxation alone, once the defect has moved to a site nearby, which isn't counted here.", "HSE06": 5.22, "HISS": 5.29, "r²SCAN": 5.42}], "agreement": {"margin": 0.05, "all methods": {"on_each_member's_sign": {"agree": 6, "disagree": 0}, "on_each_pair's_order": {"agree": 12, "disagree": 0, "too_close_to_tell": 3}}, "HISS against HSE06": {"on_each_member's_sign": {"agree": 6, "disagree": 0}, "on_each_pair's_order": {"agree": 13, "disagree": 0, "too_close_to_tell": 2}, "mean_difference": 0.0983, "mean_absolute_difference_as_percent_of_the_mean_size": 1.9, "mean_absolute_difference_in_changes_between_members_as_percent_of_their_mean_size": 3.8}, "r²SCAN against HSE06": {"on_each_member's_sign": {"agree": 6, "disagree": 0}, "on_each_pair's_order": {"agree": 12, "disagree": 0, "too_close_to_tell": 3}, "mean_difference": 0.195, "mean_absolute_difference_as_percent_of_the_mean_size": 3.8, "mean_absolute_difference_in_changes_between_members_as_percent_of_their_mean_size": 5.4}}}, {"quantity": "the energy that passivation takes up, in eV, with atoms exchanged with their elements and the Fermi level at mid-gap in Si", "methods_and_checks": ["Plane-wave PAW DFT, with waves that fade out about a cutoff of 510 eV and end at 561, the one k-point (¼, ¼, ¼) and 0.01 eV of Gaussian smearing. The meta-GGA r²SCAN and the screened hybrid HSE06 each relaxed all the atoms, at a fixed lattice. The learned potential PET-MAD proposed the forms. Each defect is in its lowest held charge, and a group such as OH is whole unless a note says otherwise. A layer's band edges are calculated apart, in the same functional on a k-mesh, and lined up by the potential at its inner atoms. They are the bulk material's, and lack a thin layer's confinement, though a monolayer's are those of the lone sheet. A crystal's have r²SCAN's shift from spin–orbit coupling, which nothing else has, and a glass's lie in the tails of its bands. Against 10 measured activation energies of H₂'s reaction with dangling bonds and of the H's loss, with zero-point terms, HSE06 was 0.35 eV off on average (16% of their size). That missed our marks, but beat predicting no change between like cases. The others' mean misses were: HISS 0.36 eV (17%), r²SCAN 0.39 eV (18%). At the Si and Ge of a channel, its barriers counted from H₂ in the gas were on average 0.33 eV too low (21%), and its energies to free an H atom 0.48 eV too high (18%). Some of the measured barriers count from H₂ dissolved in the oxide, which could move that first error by 0.1 eV (6%) either way. Those are all in Si, SiGe, SiC or SiO₂, and no other material's, passivant's or step's energy was checked. r²SCAN's anharmonic X–H stretches were on average 2.6% from 12 measured ones, some of them on free surfaces. That failed our check, as it did no better between like cases than predicting no change. Against 10 measured levels of dangling bonds at Si and SiC under SiO₂, HSE06 was 0.58 eV off on average (28% of the gap). That failed our check, as it did no better between like cases than predicting no change. On Si its +1/0 levels were on average 0.31 eV too low (28%), and its 0/−1 levels 0.13 eV too high (12%). On SiC those of a C adatom over a second-layer C, which may not be the measured centre, were 2.01 eV too high (62%). Against 46 measured levels of main-group defects in bulk crystals, placed in the middle of such stacks' channels, HSE06 gave a value for 43, and was 0.13 eV off on average (7% of the gap). That missed our marks, but beat predicting no change between like cases. Against 24 measured levels of transition metals placed likewise, HSE06 was 0.18 eV off on average (13% of the gap). That passed our check. Against 9 measured levels in insulators, which are less surely assigned, HSE06 gave a value for 7, and was 0.54 eV off on average (8% of the insulator's calculated gap), mostly too low. That missed our marks, but beat predicting no change between like cases. Against 36 measured valence offsets at insulators, HSE06 was 0.73 eV off on average (36% of their size), mostly too low. That missed our marks, but beat predicting no change between like cases. HSE06's isotropic hyperfine couplings were a median of 22% from 9 measured ones. That missed our marks, but beat predicting no change between like cases. For SiO₂ on Si(001) (model 2), the HSE06 barrier for holes from Si into amorphous SiO₂, as a mean over its interfaces, is 0.73 eV (16%) under the median of 4 laboratories' measurements. For SiO₂ on Si(001) (model 2), the HSE06 barrier for electrons from the valence edge of Si into amorphous SiO₂, as a mean over its interfaces, is 0.51 eV (12%) under the median of 2 laboratories' measurements. "], "members": [{"member": "a dangling bond on O, backed by one Si, at H143, 3.8 Å into the amorphous SiO₂ from interface 2, Si(001) under SiO₂", "note": "At mid-gap HSE06 has the charge −1 when bare, and −1 with the passivant. The stack was built round an H atom at this site, so a larger passivant may have less room than one that was there as the insulator grew. In HSE06's charge −1 the passivant has left the defect's own atoms, and bonds to Si135. In HSE06's charge −2 the passivant has left the defect's own atoms, and bonds to Si135. Bare: In charge −1 the atoms ended in different forms in HSE06 and r²SCAN, so part of their difference is one of structure. With the passivant: In HSE06's charge −1 and −2 every held start rebonded, so that the defect left the site at which it was made, or spread into the glass. A level to a charge that stayed includes that rearrangement, which needn't be undone when the carrier returns. With the passivant: In r²SCAN charge 0 lies 2.79 eV lower, by its relaxation alone, once the defect has moved to a site nearby, which isn't counted here.", "HSE06": -1.91, "HISS": -2.06, "r²SCAN": -2.17}, {"member": "a dangling bond on Si, backed by three O, at H141, 2.6 Å into the amorphous SiO₂ from interface 1, Si(001) under SiO₂", "note": "The stack was built round an H atom at this site, so a larger passivant may have less room than one that was there as the insulator grew.", "HSE06": -6.19, "HISS": -6.48, "r²SCAN": -6.26}, {"member": "a dangling bond on Si, backed by three Si (a centre of the Pb family), at H132, 1.1 Å into the Si from interface 1, Si(001) under SiO₂", "note": "The stack was built round an H atom at this site, so a larger passivant may have less room than one that was there as the insulator grew.", "HSE06": -4.67, "HISS": -4.91, "r²SCAN": -4.74}, {"member": "a dangling bond on Si, backed by three Si (a centre of the Pb family), at H136, 1.3 Å into the Si from interface 2, Si(001) under SiO₂", "note": "The stack was built round an H atom at this site, so a larger passivant may have less room than one that was there as the insulator grew.", "HSE06": -4.61, "HISS": -4.85, "r²SCAN": -4.69}, {"member": "a dangling bond on Si, backed by three Si (a model of the Pb1 centre), at H139, 1.1 Å into the Si from interface 2, Si(001) under SiO₂", "note": "The stack was built round an H atom at this site, so a larger passivant may have less room than one that was there as the insulator grew.", "HSE06": -4.61, "HISS": -4.86, "r²SCAN": -4.71}, {"member": "a dangling bond on Si, backed by two O and one Si, at H134, 0.9 Å into the amorphous SiO₂ from interface 1, Si(001) under SiO₂", "note": "At mid-gap HSE06 has the charge +1 when bare, and 0 with the passivant. The stack was built round an H atom at this site, so a larger passivant may have less room than one that was there as the insulator grew. Bare: In HSE06's charge +1 every held start rebonded, so that the defect left the site at which it was made, or spread into the glass. A level to a charge that stayed includes that rearrangement, which needn't be undone when the carrier returns. Bare: In r²SCAN charge 0 lies 1.61 eV lower, by its relaxation alone, once the defect has moved to a site nearby, which isn't counted here. Bare: In r²SCAN charge −1 lies 1.92 eV lower, by its relaxation alone, once the defect has moved to a site nearby, which isn't counted here.", "HSE06": -4.44, "HISS": -4.65, "r²SCAN": -4.56}], "agreement": {"margin": 0.05, "all methods": {"on_each_member's_sign": {"agree": 6, "disagree": 0}, "on_each_pair's_order": {"agree": 12, "disagree": 0, "too_close_to_tell": 3}}, "HISS against HSE06": {"on_each_member's_sign": {"agree": 6, "disagree": 0}, "on_each_pair's_order": {"agree": 13, "disagree": 0, "too_close_to_tell": 2}, "mean_difference": -0.23, "mean_absolute_difference_as_percent_of_the_mean_size": 5.2, "mean_absolute_difference_in_changes_between_members_as_percent_of_their_mean_size": 3.7}, "r²SCAN against HSE06": {"on_each_member's_sign": {"agree": 6, "disagree": 0}, "on_each_pair's_order": {"agree": 12, "disagree": 0, "too_close_to_tell": 3}, "mean_difference": -0.117, "mean_absolute_difference_as_percent_of_the_mean_size": 2.6, "mean_absolute_difference_in_changes_between_members_as_percent_of_their_mean_size": 5.1}}}]}